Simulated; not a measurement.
{"material": "R-3m Sb(0001) on P6₃/mmc Ta₃AlC₂(0001)", "family": "joints between two conductors", "design": {"substrate": "Ta3AlC2", "film": "Sb", "fit": 1}, "method": "One abrupt interface between two stoichiometric slabs in vacuum, at 0 K, with the film strained to the substrate. Indices are on the axes of each space group's standard setting. Each crystal was relaxed beforehand in r²SCAN+rVV10 in VASP. The learned potential PET-MAD ranked its faces and endings, and with D3 chose the arrangement, and but for magnetic metals and some other magnets set the film's thinning and inner displacements and each slab's far face, which DFT holds as they are. r²SCAN+rVV10 in our DFT code (PAW, 480 eV, dipole correction) relaxed up to 6 Å on each side of the interface, and the same atoms of each slab alone, for up to three pairs of endings. The values are those of the pair with the highest work of separation less the cost of its two cuts, which is the potential's less what the bare slabs gain in DFT.", "check_against_measurements": {"summary": "The works were compared with published values for 30 pairs. The 6 pairs of solid elements, whose values rest on estimated surface energies, were 0.27 J/m² off (root mean square), but the 24 of a metal on a carbide, nitride or boride, mostly measured as liquid drops and then raised by 28% (the median by which the solid metals' calculated surface energies exceed their liquids' measured surface tensions), were 1.3 J/m² too high on average, and their differences hardly beat predicting none (1.15 against 1.26 J/m²). The work functions of 41 faces, nearly all of elements, were 0.31 eV off, and 0.11 eV too low on average. Works between other compounds, and the distance, are unchecked. About a fifth of the library was added after this comparison: most of its magnets, ordered alloys and semimetals, every crystal of over 24 atoms, and those with Pr, Nd or a noble gas.", "properties": {"work of separation": {"bar": "missed, with an error in a change of 1.18 J/m², against a bar of 0.45 and 1.44 for predicting no change", "least_change_taken_as_resolved": "1.45 J/m²"}, "contact potential": {"bar": "missed, with an error in a change of 0.41 eV, against a bar of 0.30 and 0.82 for predicting no change", "least_change_taken_as_resolved": "0.45 eV"}}}, "warnings": ["Nothing tests how far the two crystals would react in time, or whether this interface could be grown. Other faces, endings or oxygen contents can give very different values."], "caution": "Some of these results are doubtful; see the notes after them.", "substrate": {"formula": "Ta3AlC2", "space_group": "P6_3/mmc", "lattice_lengths_A": [3.081, 3.081, 19.154], "face": "(0001)", "cells_in_the_ending": 1, "outer_planes_before_relaxing": "Ta, C at 1.3 Å, Ta at 2.6 Å", "on_the_relaxed_bare_face": "each element's outermost atom lies at a depth of 0.0 Å for Ta, 1.2 Å for C and 7.3 Å for Al", "bare_work_function_eV": 5.09}, "film": {"formula": "Sb", "space_group": "R-3m", "lattice_lengths_A": [4.33, 4.33, 11.337], "face": "(0001)", "cells_in_the_ending": 1, "outer_planes_before_relaxing": "Sb, Sb at 1.5 Å", "note": "The lattice lengths are the unstrained crystal's, and the bare levels the strained film's.", "bare_work_function_eV": 4.05}, "fit": "7 cells of Sb(0001) on 13 of Ta₃AlC₂(0001), with [5-4-10] along [7-5-20], in 106.9 Å² and 212 atoms; the film is strained by −3.0% and −3.0% in the plane and +4.2% along its normal", "values": {"work_of_separation_J_per_m2": 2.14, "shortest_distance_across_A": 2.71, "contact_potential_eV": -1.04}, "standard_errors": {}, "definitions": {"work_of_separation_J_per_m2": "The energy to part the interface into two relaxed slabs, with the film still strained.", "shortest_distance_across_A": "The shortest distance between an atom of the substrate and one of the film.", "contact_potential_eV": "The film's work function less the substrate's, on the bare faces that join."}, "search": ["the learned potential PET-MAD, with D3's dispersion, relaxed 32 placings of 2 pairs of endings, and has a work of separation of 2.26 J/m² for this one", "Ta₃AlC₂ ends, before relaxing and in one cell of its face, in Ta, C at 1.3 Å, Ta at 2.6 Å", "Sb ends, before relaxing and in one cell of its face, in Sb, Sb at 1.5 Å"], "other_endings": ["in the same DFT with Ta₃AlC₂ ending in Al, Ta at 2.2 Å, which ranks 0.93 J/m² behind: contact potential −0.16 eV and work of separation 1.25 J/m², with a bare work function of 4.20 eV for Ta₃AlC₂ and Sb–Al nearest across (its joined cell's furthest atom, of Sb, moved 0.36 Å)"], "bonding": "shortest distance across 2.71 Å (Sb–Ta, the film's atom first); contacts within 1.17 times their covalent radii and 0.7 Å of both atoms' shortest: Sb–Ta 17.8 per nm² at 2.71–3.35 Å", "structure": {"cell_A": [[-3.081, 10.674, 0.0], [-7.703, -8.005, 0.0], [0.0, 0.0, 46.08]], "symbols": "Al Ta C Ta C Ta Al Ta C Ta C Ta Al Ta C Ta C Ta Al Ta C Ta C Ta Al Ta C Ta C Ta Al Ta C Ta C Ta Al Ta C Ta C Ta Al Ta C Ta C Ta Al Ta C Ta C Ta Al Ta C Ta C Ta Al Ta C Ta C Ta Al Ta C Ta C Ta Al Ta C Ta C Ta Al Ta C Ta C Ta Al Ta C Ta C Ta Al Ta C Ta C Ta Al Ta C Ta C Ta Al Ta C Ta C Ta Al Ta C Ta C Ta Al Ta C Ta C Ta Al Ta C Ta C Ta Al Ta C Ta C Ta Al Ta C Ta C Ta Al Ta C Ta C Ta Al Ta C Ta C Ta Al Ta C Ta C Ta Sb Sb Sb Sb Sb Sb Sb Sb Sb Sb Sb Sb Sb Sb Sb Sb Sb Sb Sb Sb Sb Sb Sb Sb Sb Sb Sb Sb Sb Sb Sb Sb Sb Sb Sb Sb Sb Sb Sb Sb Sb Sb Sb Sb Sb Sb Sb Sb Sb Sb Sb Sb Sb Sb Sb Sb", "substrate_atoms": 156, "positions_from_the_learned_potential_A": [[-6.16, -5.34, 6.74], [-6.17, -3.56, 8.94], [-4.62, -4.45, 10.18], [-6.16, -5.34, 11.49], [-6.16, -3.56, 12.8], [-4.62, -4.45, 14.07], [-6.16, -5.34, 16.28], [-4.62, -4.45, 18.49], [-6.16, -3.56, 19.74], [-6.14, -5.34, 21.07], [-4.62, -4.46, 22.39], [-6.16, -3.55, 23.63], [-7.7, -2.67, 6.74], [-7.71, -0.89, 8.94], [-6.16, -1.78, 10.18], [-7.7, -2.67, 11.49], [-7.7, -0.89, 12.8], [-6.16, -1.78, 14.07], [-7.7, -2.67, 16.28], [-6.16, -1.78, 18.49], [-7.7, -0.89, 19.74], [-7.7, -2.67, 21.07], [-6.17, -1.77, 22.37], [-7.71, -0.89, 23.61], [-9.24, -0.01, 6.74], [-9.25, 1.78, 8.94], [-7.7, 0.89, 10.18], [-9.24, 0.0, 11.49], [-9.24, 1.78, 12.8], [-7.7, 0.89, 14.07], [-9.24, 0.0, 16.28], [-7.7, 0.89, 18.49], [-9.22, 1.78, 19.75], [-9.23, -0.01, 21.04], [-7.7, 0.89, 22.38], [-9.25, 1.78, 23.52], [-4.62, -2.67, 6.74], [-4.63, -0.89, 8.94], [-3.08, -1.78, 10.18], [-4.62, -2.67, 11.49], [-4.62, -0.89, 12.8], [-3.08, -1.78, 14.07], [-4.62, -2.67, 16.28], [-3.08, -1.78, 18.49], [-4.63, -0.89, 19.74], [-4.63, -2.68, 21.05], [-3.07, -1.77, 22.32], [-4.62, -0.9, 23.56], [-6.16, -0.01, 6.74], [-6.17, 1.78, 8.94], [-4.62, 0.89, 10.18], [-6.16, 0.0, 11.49], [-6.16, 1.78, 12.8], [-4.62, 0.89, 14.07], [-6.16, 0.0, 16.28], [-4.62, 0.89, 18.49], [-6.16, 1.78, 19.75], [-6.16, 0.02, 21.07], [-4.63, 0.9, 22.37], [-6.16, 1.77, 23.66], [-7.7, 2.66, 6.74], [-7.71, 4.45, 8.94], [-6.16, 3.56, 10.18], [-7.7, 2.67, 11.49], [-7.7, 4.45, 12.8], [-6.16, 3.56, 14.07], [-7.7, 2.67, 16.28], [-6.16, 3.56, 18.49], [-7.7, 4.44, 19.75], [-7.67, 2.68, 21.07], [-6.16, 3.56, 22.47], [-7.71, 4.45, 23.67], [-3.08, -0.01, 6.74], [-3.08, 1.78, 8.94], [-1.54, 0.89, 10.18], [-3.08, 0.0, 11.49], [-3.08, 1.78, 12.8], [-1.54, 0.89, 14.07], [-3.08, 0.0, 16.28], [-1.54, 0.89, 18.49], [-3.09, 1.79, 19.75], [-3.09, 0.0, 21.04], [-1.54, 0.88, 22.32], [-3.08, 1.77, 23.53], [-4.62, 2.66, 6.74], [-4.63, 4.45, 8.94], [-3.08, 3.56, 10.18], [-4.62, 2.67, 11.49], [-4.62, 4.45, 12.8], [-3.08, 3.56, 14.07], [-4.62, 2.67, 16.28], [-3.08, 3.56, 18.49], [-4.62, 4.45, 19.75], [-4.64, 2.69, 21.08], [-3.09, 3.56, 22.39], [-4.62, 4.45, 23.69], [-6.16, 5.33, 6.74], [-6.17, 7.12, 8.94], [-4.62, 6.23, 10.18], [-6.16, 5.34, 11.49], [-6.16, 7.12, 12.8], [-4.62, 6.23, 14.07], [-6.16, 5.34, 16.28], [-4.62, 6.23, 18.49], [-6.17, 7.1, 19.75], [-6.16, 5.31, 21.08], [-4.63, 6.2, 22.38], [-6.15, 7.13, 23.54], [-3.08, 10.67, 6.74], [-7.71, -6.23, 8.94], [-9.25, 3.56, 10.18], [0.0, 0.0, 11.49], [-7.7, -6.23, 12.8], [-9.24, 3.56, 14.07], [0.0, 0.0, 16.28], [-9.24, 3.56, 18.49], [-7.7, -6.22, 19.75], [-10.77, 2.67, 21.04], [-9.22, 3.56, 22.37], [-7.72, -6.22, 23.54], [-1.54, 2.66, 6.74], [-1.54, 4.45, 8.94], [-7.7, -4.45, 10.18], [-1.54, 2.67, 11.49], [-1.54, 4.45, 12.8], [-7.7, -4.45, 14.07], [-1.54, 2.67, 16.28], [-7.7, -4.45, 18.49], [-1.54, 4.45, 19.74], [-1.54, 2.68, 21.05], [-7.68, -4.45, 22.36], [-1.54, 4.44, 23.61], [-3.08, 5.33, 6.74], [-3.08, 7.12, 8.94], [-9.25, -1.78, 10.18], [-3.08, 5.34, 11.49], [-3.08, 7.12, 12.8], [-9.24, -1.78, 14.07], [-3.08, 5.34, 16.28], [-9.24, -1.78, 18.49], [-3.08, 7.11, 19.74], [-3.09, 5.32, 21.07], [-9.25, -1.8, 22.36], [-3.07, 7.13, 23.55], [-4.62, 8.0, 6.74], [-1.54, -0.89, 8.94], [-3.08, 8.89, 10.18], [-4.62, 8.01, 11.49], [-1.54, -0.89, 12.8], [-3.08, 8.89, 14.07], [-4.62, 8.01, 16.28], [-3.08, 8.89, 18.49], [-1.54, -0.89, 19.74], [-4.62, 7.99, 21.05], [-3.09, 8.89, 22.32], [-1.54, -0.89, 23.53], [-4.23, 4.89, 39.34], [-4.01, 2.47, 37.77], [-2.03, 3.87, 35.35], [-1.81, 1.45, 33.79], [-4.01, 2.47, 31.44], [-2.02, 3.88, 29.86], [-4.22, 4.83, 27.69], [-4.13, 2.45, 25.97], [-5.99, 1.08, 39.34], [-5.77, -1.34, 37.77], [-3.79, 0.05, 35.35], [-3.57, -2.36, 33.79], [-5.77, -1.34, 31.44], [-3.75, 0.06, 29.76], [-6.03, 1.07, 27.71], [-5.98, -1.34, 25.95], [-1.81, 1.46, 39.34], [-1.59, -0.96, 37.77], [-7.31, -7.57, 35.35], [-10.17, 0.69, 33.79], [-1.59, -0.96, 31.44], [-7.33, -7.61, 29.74], [-1.78, 1.47, 27.79], [-1.59, -0.97, 26.24], [-7.75, -2.74, 39.34], [-7.53, -5.15, 37.77], [-5.55, -3.76, 35.35], [-8.41, 4.5, 33.79], [-7.53, -5.16, 31.44], [-5.58, -3.76, 29.87], [-7.75, -2.73, 27.86], [-7.41, -4.97, 25.97], [-3.57, -2.36, 39.34], [-6.43, 5.91, 37.77], [-4.45, 7.3, 35.35], [-4.23, 4.88, 33.79], [-6.43, 5.9, 31.44], [-4.48, 7.33, 29.75], [-3.6, -2.35, 27.78], [-6.37, 5.83, 25.97], [-10.17, 0.69, 39.34], [-2.25, 6.29, 37.77], [-7.97, -0.33, 35.35], [-7.75, -2.74, 33.79], [-2.25, 6.28, 31.44], [-7.96, -0.34, 29.87], [-10.15, 0.66, 27.77], [-2.18, 6.07, 25.95], [-8.41, 4.51, 39.34], [-8.19, 2.09, 37.77], [-6.21, 3.48, 35.35], [-5.99, 1.07, 33.79], [-8.19, 2.09, 31.44], [-6.22, 3.47, 29.8], [-8.38, 4.55, 27.72], [-8.13, 2.22, 25.98]], "relaxed_positions_A": [[-6.16, -5.34, 6.74], [-6.17, -3.56, 8.94], [-4.62, -4.45, 10.18], [-6.16, -5.34, 11.49], [-6.16, -3.56, 12.8], [-4.62, -4.45, 14.07], [-6.16, -5.34, 16.28], [-4.62, -4.45, 18.49], [-6.16, -3.56, 19.76], [-6.15, -5.34, 21.08], [-4.63, -4.46, 22.4], [-6.17, -3.55, 23.64], [-7.7, -2.67, 6.74], [-7.71, -0.89, 8.94], [-6.16, -1.78, 10.18], [-7.7, -2.67, 11.49], [-7.7, -0.89, 12.8], [-6.16, -1.78, 14.07], [-7.7, -2.67, 16.28], [-6.16, -1.78, 18.49], [-7.7, -0.89, 19.76], [-7.7, -2.67, 21.08], [-6.17, -1.77, 22.39], [-7.71, -0.9, 23.64], [-9.24, -0.01, 6.74], [-9.25, 1.78, 8.94], [-7.7, 0.89, 10.18], [-9.24, 0.0, 11.49], [-9.24, 1.78, 12.8], [-7.7, 0.89, 14.07], [-9.24, 0.0, 16.28], [-7.7, 0.89, 18.49], [-9.23, 1.78, 19.76], [-9.24, -0.0, 21.07], [-7.69, 0.89, 22.4], [-9.25, 1.77, 23.58], [-4.62, -2.67, 6.74], [-4.63, -0.89, 8.94], [-3.08, -1.78, 10.18], [-4.62, -2.67, 11.49], [-4.62, -0.89, 12.8], [-3.08, -1.78, 14.07], [-4.62, -2.67, 16.28], [-3.08, -1.78, 18.49], [-4.63, -0.89, 19.75], [-4.63, -2.67, 21.07], [-3.08, -1.78, 22.36], [-4.61, -0.89, 23.59], [-6.16, -0.01, 6.74], [-6.17, 1.78, 8.94], [-4.62, 0.89, 10.18], [-6.16, 0.0, 11.49], [-6.16, 1.78, 12.8], [-4.62, 0.89, 14.07], [-6.16, 0.0, 16.28], [-4.62, 0.89, 18.49], [-6.16, 1.79, 19.76], [-6.16, 0.01, 21.08], [-4.63, 0.9, 22.39], [-6.16, 1.78, 23.68], [-7.7, 2.66, 6.74], [-7.71, 4.45, 8.94], [-6.16, 3.56, 10.18], [-7.7, 2.67, 11.49], [-7.7, 4.45, 12.8], [-6.16, 3.56, 14.07], [-7.7, 2.67, 16.28], [-6.16, 3.56, 18.49], [-7.7, 4.45, 19.76], [-7.7, 2.67, 21.09], [-6.16, 3.56, 22.43], [-7.7, 4.45, 23.68], [-3.08, -0.01, 6.74], [-3.08, 1.78, 8.94], [-1.54, 0.89, 10.18], [-3.08, 0.0, 11.49], [-3.08, 1.78, 12.8], [-1.54, 0.89, 14.07], [-3.08, 0.0, 16.28], [-1.54, 0.89, 18.49], [-3.09, 1.79, 19.76], [-3.08, 0.0, 21.06], [-1.54, 0.89, 22.36], [-3.08, 1.78, 23.58], [-4.62, 2.66, 6.74], [-4.63, 4.45, 8.94], [-3.08, 3.56, 10.18], [-4.62, 2.67, 11.49], [-4.62, 4.45, 12.8], [-3.08, 3.56, 14.07], [-4.62, 2.67, 16.28], [-3.08, 3.56, 18.49], [-4.63, 4.45, 19.76], [-4.63, 2.68, 21.09], [-3.09, 3.57, 22.4], [-4.63, 4.45, 23.69], [-6.16, 5.33, 6.74], [-6.17, 7.12, 8.94], [-4.62, 6.23, 10.18], [-6.16, 5.34, 11.49], [-6.16, 7.12, 12.8], [-4.62, 6.23, 14.07], [-6.16, 5.34, 16.28], [-4.62, 6.23, 18.49], [-6.17, 7.11, 19.76], [-6.17, 5.33, 21.09], [-4.63, 6.21, 22.39], [-6.16, 7.12, 23.59], [-3.08, 10.67, 6.74], [-7.71, -6.23, 8.94], [-9.25, 3.56, 10.18], [0.0, 0.0, 11.49], [-7.7, -6.23, 12.8], [-9.24, 3.56, 14.07], [0.0, 0.0, 16.28], [-9.24, 3.56, 18.49], [-7.7, -6.22, 19.76], [-10.78, 2.67, 21.07], [-9.23, 3.56, 22.39], [-7.71, -6.23, 23.59], [-1.54, 2.66, 6.74], [-1.54, 4.45, 8.94], [-7.7, -4.45, 10.18], [-1.54, 2.67, 11.49], [-1.54, 4.45, 12.8], [-7.7, -4.45, 14.07], [-1.54, 2.67, 16.28], [-7.7, -4.45, 18.49], [-1.54, 4.45, 19.76], [-1.54, 2.67, 21.07], [-7.69, -4.45, 22.39], [-1.53, 4.45, 23.64], [-3.08, 5.33, 6.74], [-3.08, 7.12, 8.94], [-9.25, -1.78, 10.18], [-3.08, 5.34, 11.49], [-3.08, 7.12, 12.8], [-9.24, -1.78, 14.07], [-3.08, 5.34, 16.28], [-9.24, -1.78, 18.49], [-3.08, 7.11, 19.75], [-3.09, 5.33, 21.08], [-9.25, -1.79, 22.39], [-3.08, 7.13, 23.59], [-4.62, 8.0, 6.74], [-1.54, -0.89, 8.94], [-3.08, 8.89, 10.18], [-4.62, 8.01, 11.49], [-1.54, -0.89, 12.8], [-3.08, 8.89, 14.07], [-4.62, 8.01, 16.28], [-3.08, 8.89, 18.49], [-1.54, -0.89, 19.75], [-4.62, 8.01, 21.06], [-3.09, 8.89, 22.35], [-1.54, -0.89, 23.57], [-4.22, 4.9, 39.49], [-4.0, 2.49, 37.93], [-2.02, 3.88, 35.5], [-1.8, 1.47, 33.94], [-4.0, 2.49, 31.59], [-2.01, 3.89, 30.0], [-4.19, 4.81, 27.68], [-4.07, 2.42, 26.03], [-5.98, 1.09, 39.49], [-5.76, -1.32, 37.93], [-3.78, 0.07, 35.5], [-3.56, -2.34, 33.94], [-5.76, -1.33, 31.59], [-3.75, 0.07, 29.89], [-6.06, 1.11, 27.68], [-5.92, -1.32, 25.98], [-1.8, 1.47, 39.49], [-1.58, -0.94, 37.93], [-7.31, -7.55, 35.5], [-10.17, 0.71, 33.94], [-1.58, -0.95, 31.59], [-7.33, -7.59, 29.85], [-1.75, 1.47, 27.89], [-1.56, -0.94, 26.29], [-7.75, -2.72, 39.49], [-7.52, -5.13, 37.93], [-5.55, -3.74, 35.5], [-8.4, 4.52, 33.94], [-7.52, -5.14, 31.59], [-5.55, -3.74, 30.01], [-7.74, -2.71, 27.85], [-7.41, -5.0, 26.02], [-3.56, -2.34, 39.49], [-6.42, 5.92, 37.93], [-4.44, 7.31, 35.5], [-4.22, 4.9, 33.94], [-6.42, 5.92, 31.59], [-4.46, 7.34, 29.87], [-3.56, -2.29, 27.88], [-6.31, 5.89, 26.02], [-10.17, 0.71, 39.49], [-2.24, 6.3, 37.93], [-7.97, -0.31, 35.5], [-7.74, -2.72, 33.94], [-2.24, 6.3, 31.59], [-7.97, -0.33, 30.01], [-10.18, 0.69, 27.9], [-2.18, 6.09, 25.98], [-8.41, 4.52, 39.49], [-8.18, 2.11, 37.93], [-6.21, 3.5, 35.5], [-5.98, 1.09, 33.94], [-8.18, 2.1, 31.59], [-6.21, 3.49, 29.98], [-8.32, 4.6, 27.69], [-8.18, 2.21, 26.04]], "largest_force_eV_per_A": 0.05}, "notes_on_the_results": {"warnings": ["Sb has few states at its Fermi level, which its faces, strain or doping can therefore move, and it's calculated without spin–orbit coupling."]}, "run_times": ["structure search with the learned potential PET-MAD and D3 (212 atoms): 236 s on 16 vCPUs (Intel Xeon).", "r²SCAN+rVV10 relaxation of a slab in our DFT code, 5 runs (56 to 212 atoms): 31 to 1,239 s each on 16 vCPUs (Intel Xeon).", "r²SCAN+rVV10 single point of a slab in our DFT code, 2 runs (212 atoms): 480 to 517 s each on 60 vCPUs (Intel Xeon).", "r²SCAN+rVV10 single point of a slab in our DFT code, 3 runs (56 to 156 atoms): 103 to 586 s each on 16 vCPUs (Intel Xeon)."]}